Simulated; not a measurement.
{"formula": "TlCuHfS3", "space_group": "Cmcm", "property": "surface energy and band edges", "of": {"face": "(0 1 1)", "termination": "Cu, with S at 0.80 Å beneath it as cut"}, "method": {"name": "r²SCAN on a slab, with HSE06 for the band edges that are marked so", "program": "dft", "known_error": "In our tests on ten faces, ionisation energies were on average 0.4 eV off in HSE06 and 0.8 in r²SCAN, and up to 1.1 and 1.7 too low (MgO), and seven faces' affinities 0.3 and 0.4 eV off on average, and up to 0.9 and 1.2; the surface energy is untested."}, "notes": ["The band edges are the crystal's own, and leave out the face's states in the gap.", "The cut isn't flat, but goes round some atoms.", "The slab is bare and stoichiometric. A learned potential (PET-OMat) chose its cut and starting positions, from which r²SCAN relaxed it, with its middle held. A reconstruction may have been missed.", "The remaining notes are on the crystal's structure and ground state.", "r²SCAN puts Cu's and Ag's filled d levels too high, so such a compound's gap is typically 0.6 to 1.1 eV too narrow, and can close."], "values": {"surface_energy_J_per_m2": 0.42, "ionisation_energy_eV": 5.16, "electron_affinity_eV": 4.11, "ionisation_energy_hse06_eV": 5.66, "electron_affinity_hse06_eV": 3.91, "gap_at_face_eV": 0.7, "filled_surface_states_above_valence_top_eV": 0.36, "tensile_surface_stress_averaged_over_directions_N_per_m": 0.1, "outer_atoms_move_out_from_slab_middle_A": {"Cu": -0.28}}, "structure": {"cell": {"a": 3.704, "b": 14.248, "c": 9.76}, "sites": [["Tl", "4c", 0, 0.2578, 0.25], ["Cu", "4c", 0, 0.5398, 0.25], ["Hf", "4a", 0, 0, 0], ["S", "4c", 0, 0.9409, 0.25], ["S", "8f", 0, 0.3795, 0.5486]], "relaxed_in": "r²SCAN", "starting_structure": "a calculated one from the Materials Project", "slab": {"atoms": 60, "thickness_A": 20.1, "surface_cell": {"a": 3.7, "b": 17.27, "gamma": 90.0}}}, "ground_state": {"method": "r²SCAN", "program": "dft", "energy_above_hull_meV_per_atom": 0, "magnetic_order": "none"}, "notes_on_the_results": {"notes": ["The cut breaks 9.4 Tl–S (3.33 to 3.39 Å), 3.1 Cu–S (2.28 Å) and 3.1 Hf–S (2.58 Å) bonds per nm², besides 6.3 Cu–Hf (3.12 Å) and 6.3 Tl–Cu (3.62 Å) contacts, for the two new faces together.", "The values leave out spin–orbit coupling, which takes the crystal's gap from 1.05 to 1.04 eV, and can move both band edges."]}, "run_times": {"this_property": ["The learned potential PET-OMat, first guess at the structure, which DFT may not use (12 atoms): 10 s on 4 vCPUs (AMD EPYC).", "The learned potential PET-OMat, screening and relaxations of candidate slabs, 3 runs (at most 128 atoms): from 72 s (1 face) to 5.2 min (15 faces) on 16 vCPUs, summing to 7.8 min.", "r²SCAN relaxation in a fixed cell, 2 runs (24 atoms, 10 k-points, cell with vacuum, 5 steps): 23 to 38 s each on 16 vCPUs.", "r²SCAN single point, 4 runs: from 16 s (12 atoms, 72 k-points) to 28 s (24 atoms, 18 k-points, cell with vacuum) on 4 vCPUs (Intel Xeon), summing to 87 s.", "r²SCAN relaxation in a fixed cell, 6 runs (cell with vacuum): from 21 s (36 atoms, 10 k-points, 4 steps) to 71 s (60 atoms, 12 k-points, 7 steps) on 16 vCPUs (AMD EPYC), summing to 3.6 min.", "r²SCAN single point, 8 runs: from 15 s (36 atoms, 18 k-points, cell with vacuum) to 1.9 min (36 atoms, 75 k-points, cell with vacuum) on 16 vCPUs (AMD EPYC), summing to 5.4 min.", "r²SCAN single point, 7 runs: from 15 s (12 atoms, 60 k-points) to 53 s (24 atoms, 12 k-points, cell with vacuum) on 4 vCPUs (AMD EPYC), summing to 3.3 min.", "r²SCAN single point with band energies, 4 runs (cell with vacuum): from 26 s (36 atoms, 24 k-points, bands at 21 k-points) to 1.8 min (60 atoms, 16 k-points, bands at 21 k-points) on 16 vCPUs (AMD EPYC), summing to 4.0 min.", "r²SCAN single point with band energies, 2 runs (12 atoms, bands at 1 k-point): 8 s (48 k-points) and 9 s (81 k-points) on 4 vCPUs (AMD EPYC).", "HSE06 single point with band energies (12 atoms, 81 k-points, bands at 4 k-points): 30 s on 16 vCPUs (AMD EPYC).", "HSE06 single point, 4 runs (cell with vacuum): from 42 s (24 atoms, 4 k-points) to 87 s (36 atoms, 5 k-points) on 16 vCPUs (AMD EPYC), summing to 4.3 min.", "Together these used 7.5 vCPU-hours.", "These runs were for 4 cuts of its faces together."]}}